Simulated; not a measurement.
{"formula": "SbBO4", "space_group": "I4_1/amd", "property": "band gap under pressure", "method": {"name": "r²SCAN, from cells of slightly less and more volume with the shape and atoms relaxed, at 0 K", "program": "dft", "known_error": "In our tests of r²SCAN on nine mostly stiff crystals without moments, the gap's dE/d ln V was on average 1.0 eV from the measured one and its dE/dP 7 meV per GPa, though a soft crystal's error per GPa can be many times that."}, "notes": ["The slopes leave out spin–orbit coupling, which can change them.", "The remaining notes are on the crystal's structure and ground state.", "The gap in r²SCAN is typically 20 to 30% too narrow, by our tests."], "values": {"gap_slope_with_pressure_meV_per_GPa": 61.6, "gap_slope_with_log_volume_eV": -14.3, "least_direct_gap_slope_with_log_volume_eV": -13.9, "hydrostatic_bulk_modulus_GPa": 233}, "structure": {"origin_choice": 2, "cell": {"a": 6.235, "c": 5.546}, "sites": [["Sb", "4a", 0, 0.75, 0.125], ["B", "4b", 0, 0.25, 0.375], ["O", "16h", 0, 0.0735, 0.1973]], "relaxed_in": "r²SCAN", "starting_structure": "a calculated one from the Open Quantum Materials Database"}, "ground_state": {"method": "r²SCAN", "program": "dft", "energy_above_hull_meV_per_atom": 91, "band_gap_eV": 2.4, "band_gap_with_spin_orbit_eV": 2.41, "magnetic_order": "none"}, "notes_on_the_results": {"notes": ["With 2% less and more volume (steps of 0.02 in ln V), and the shape and atoms relaxed, the pressure changes by +4.95 and −4.37 GPa, which is a bulk modulus of 233 GPa. Each 1% of volume changes a by 0.43% and c by 0.14%.", "The r²SCAN gap changes by +295 meV when squeezed and by −279 meV when stretched, so dE/d ln V is −14.34 eV and dE/dP is 61.6 meV per GPa.", "The least direct gap changes by +286 meV when squeezed and by −271 meV when stretched, so its dE/d ln V is −13.91 eV and its dE/dP is 59.7 meV per GPa."]}, "run_times": {"this_property": ["r²SCAN relaxation in a fixed cell, 7 runs (12 atoms, 7×7×7 k-mesh): from 4 s (2 steps) to 10 s (3 steps) on 16 vCPUs, summing to 44 s.", "r²SCAN single point with band energies, 3 runs (12 atoms, 5×5×5 k-mesh, bands at 38 k-points): 8 to 9 s each on 4 vCPUs (Intel Xeon), summing to 26 s.", "Together these used 13 vCPU-minutes."]}}